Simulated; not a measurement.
{"formula": "BaCuSeF", "space_group": "P4/nmm", "property": "point defect", "of": {"defect": "Se on F's site"}, "method": {"name": "HSE06 supercell at one k-point, with the atoms held where r²SCAN left them after a search in PBEsol, and corrected for its size", "program": "VASP 6.6.1, with our DFT code for the band gap and the permittivities, and pydefect 0.10.1 for the correction", "known_error": "This sort of defect wasn't checked systematically, but donors' levels deeper than 0.1 eV were 0.3 eV from measured ones on average, and anion vacancies' 0.5 eV."}, "notes": ["Charges from +1 to −1 were calculated, in a supercell of 64 atoms whose images lie 11.9 Å apart. There, at one mean-value k-point, away from Γ, VASP relaxed six defect structures with PBEsol, and then, with r²SCAN, the best at each charge that the defect held. A relaxation stops, often at its first step in the second functional, once it is predicted to gain under 4 meV more in the first or 8 meV in the second, and that gain is counted. One that runs out of steps may have up to 50 meV left. The size correction (after Kumagai and Oba) uses a static permittivity of 12.3 to 13.3 by axis.", "Only the nearest neighbours are listed, so longer bonds may be left out.", "The remaining notes are on the crystal's structure and ground state.", "r²SCAN puts Cu's and Ag's filled d levels too high, so such a compound's gap is typically 0.6 to 1.1 eV too narrow, and can close."], "caution": "Some of these results are doubtful; see the notes after them.", "structure": {"origin_choice": 2, "cell": {"a": 4.221, "c": 9.17}, "sites": [["Ba", "2c", 0.25, 0.25, 0.3288], ["Cu", "2a", 0.75, 0.25, 0], ["Se", "2c", 0.25, 0.25, 0.8483], ["F", "2b", 0.75, 0.25, 0.5]], "relaxed_in": "r²SCAN", "starting_structure": "a calculated one from the Materials Project"}, "values": {"host_band_gap_eV": 2.55, "stable_charges": [0, -1], "transition_levels": [{"charges": "0/-1", "above_valence_band_eV": 0.1, "below_conduction_band_eV": 2.45, "kind": "shallow acceptor"}]}, "ground_state": {"method": "r²SCAN", "program": "our DFT code", "energy_above_hull_meV_per_atom": 0, "magnetic_order": "none"}, "notes_on_the_results": {"notes": ["VASP then ran HSE06 on two of the defect's structures and on the perfect cell, with the atoms held. Those are the states that were stable in r²SCAN or might become so, and the hybrid hasn't tested any other charge. The valence-band top is the perfect cell's highest level, moved by r²SCAN's step from its k-point to the true top, and the gap of 2.5 eV is HSE06's by our DFT code.", "As the Fermi level rises through the gap, the defect's charge goes from 0 to −1. (0/−1) is shallow: no deeper state of its hole was found, and a hydrogen-like model with a calculated band mass of 1.2 free-electron masses binds it by roughly 0.099 eV. No positive state was found to be stable in the gap.", "Counting from the valence-band top, the study from r²SCAN's energies, in the same gap, has (0/−1) shallow, about 0.099 eV from the valence-band top by a hydrogen-like model.", "At a charge of −1, it has 4 Ba at 2.87 Å and 4 F at 3.13 to 3.16 Å, where F had 4 Ba at 2.63 Å and 4 F at 2.99 Å.", "In HSE06 some of the charge is in a band at a charge of 0, so that state is left out.", "These further numbers aren't settled. A state at a charge of 0 isn't counted, since some of the charge is in a band. If it is counted, then by HSE06's own states, at 0 and −1, (0/−1) lies 0.22 eV above the valence-band top. The energy of so spread a hole depends on the cell. At its one k-point, the perfect crystal's highest filled level lies 0.10 eV below the valence-band top, and the hole gains up to 0.10 eV by exchange with itself.", "A shallow level's depth isn't the hybrid's own, since the model takes its mass and permittivity from the study in r²SCAN. HSE06 often makes so wide a gap too narrow, by a few tenths of an eV or, in the widest, by over 2 eV, so levels may lie further from one edge or both than is given, and one just inside the true gap may be missed."]}, "run_times": {"this_property": ["Our DFT code, r²SCAN single point (8 atoms, 64 k-points): 8 s on 4 vCPUs (AMD EPYC).", "Our DFT code, HSE06 single point (8 atoms, 64 k-points): 27 s on 16 vCPUs (AMD EPYC).", "Our DFT code, r²SCAN single point with band energies (8 atoms, 128 k-points, bands at 4 k-points): 11 s on 4 vCPUs (AMD EPYC).", "Our DFT code, r²SCAN DFPT Γ-point phonons, permittivity and Born charges with their ground state (8 atoms, 100 k-points, further k-points of its own for the field's response): 45 s on 16 vCPUs (AMD EPYC).", "pydefect, finite-size charge corrections, 10 runs: 2 to 4 s each on 4 vCPUs, summing to 28 s.", "Its runs, timed or not, include those on the perfect crystal, and the semilocal search for the defect's structures."]}}